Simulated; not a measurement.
{"formula": "YbPtSb", "space_group": "F-43m", "property": "magnetic moments under pressure", "method": {"name": "r²SCAN, from cells of slightly less and more volume with the shape and atoms relaxed, at 0 K", "program": "dft", "known_error": "In our tests of r²SCAN on three strongly magnetic metals, the net moment's fall with pressure was within 12% of the measured one in two of them, but three times too small in YFe₂, and in 29 crystals whose d ln m/d ln V was 1 or more, another meta-GGA found no magnetic order in half, and typically differed by a factor of two in the rest."}, "notes": ["The values leave out spin–orbit coupling.", "The remaining notes are on the crystal's structure and ground state.", "r²SCAN binds trivalent Yb too weakly, by about 0.6 eV for each Yb atom beyond its usual error, and divalent YbCl₂ by 0.4, in our tests against measurement. It also puts Yb's filled 4f levels too high, which narrows the gap of a compound of divalent Yb or closes it.", "r²SCAN can give a metal moments that are too large, or that the real one lacks, and can choose the wrong order."], "caution": "Some of these results are doubtful; see the notes after them.", "structure": {"cell": {"a": 6.568}, "sites": [["Yb", "4a", 0, 0, 0], ["Pt", "4c", 0.25, 0.25, 0.25], ["Sb", "4b", 0.5, 0.5, 0.5]], "relaxed_in": "r²SCAN", "starting_structure": "a calculated one from the Materials Project"}, "values": {"log_moment_slope_with_log_volume": -0.77, "hydrostatic_bulk_modulus_GPa": 96.6}, "ground_state": {"method": "r²SCAN", "program": "dft", "energy_above_hull_meV_per_atom": 5, "magnetic_order": "antiferromagnetic", "kind_of_order_is_decided_in_this_method": false}, "notes_on_the_results": {"notes": ["With 2% less and more volume (steps of 0.02 in ln V), and the shape and atoms relaxed, in the same magnetic order, the pressure changes by +2.03 and −1.84 GPa, which is a bulk modulus of 96.6 GPa.", "The integral of the spin density's size, which is 0.18 μB per atom, changes by +1.52% when squeezed and by −1.56% when stretched, so d ln m/d ln V is −0.77.", "Its elastic constants didn't settle whether the structure is mechanically stable, and these results are for it with its symmetry kept.", "The remaining notes are on the crystal's structure and ground state.", "The crystal lies 5 meV per atom above another structure of this formula, one built by analogy with a form of CaPtSb, in space group Pnma.", "The magnetic order is undecided, since the states that were compared may fill their orbitals differently."]}, "run_times": {"this_property": ["r²SCAN relaxation in a fixed cell, 5 runs (6 atoms, 784 k-points, spin-polarised): from 49 s (1 step) to 2.0 min (4 steps) on 16 vCPUs (AMD EPYC), summing to 6.4 min."]}}